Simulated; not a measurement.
{"formula": "Cr2CoC", "space_group": "Pnma", "property": "magnetic moments under pressure", "method": {"name": "r²SCAN, from cells of slightly less and more volume with the shape and atoms relaxed, at 0 K", "program": "dft", "known_error": "In our tests of r²SCAN on three strongly magnetic metals, the net moment's fall with pressure was within 12% of the measured one in two of them, but three times too small in YFe₂, and in 29 crystals whose d ln m/d ln V was 1 or more, another meta-GGA found no magnetic order in half, and typically differed by a factor of two in the rest."}, "notes": ["r²SCAN can give V, Cr or Mn moments that are too large, or that the real metal lacks, and may then make it far too soft. In one test, on ten metals in which a third or more of the atoms were of those elements and had at least 1 μB, three bulk moduli were 24 to 43% below the measured ones, and the rest within 18%.", "The remaining notes are on the crystal's structure and ground state.", "r²SCAN puts the magnetic metals Cr, Fe and Co too low in energy beside many of their compounds, so one that has been made can seem unstable, most of all where that element is among its competing phases.", "r²SCAN can give a metal moments that are too large, or that the real one lacks, and can choose the wrong order."], "structure": {"cell": {"a": 5.188, "b": 6.698, "c": 4.606}, "sites": [["Cr", "8d", 0.1821, 0.0666, 0.1748], ["Co", "4c", 0.0405, 0.25, 0.6614], ["C", "4c", 0.3723, 0.25, 0.4772]], "relaxed_in": "r²SCAN", "starting_structure": "a calculated one, made by putting other elements into a structure from the Materials Project or the Crystallography Open Database and relaxing it with the learned potential PET-OMat"}, "values": {"log_moment_slope_with_log_volume": 2.16, "hydrostatic_bulk_modulus_GPa": 171}, "ground_state": {"method": "r²SCAN", "program": "dft", "energy_above_hull_meV_per_atom": 82, "magnetic_order": "antiferromagnetic"}, "notes_on_the_results": {"notes": ["With 2% less and more volume (steps of 0.02 in ln V), and the shape and atoms relaxed, in the same magnetic order, the pressure changes by +3.53 and −3.33 GPa, which is a bulk modulus of 171 GPa. Each 1% of volume changes a by 0.26%, b by 0.38% and c by 0.36%.", "The integral of the spin density's size, which is 1.41 μB per atom, changes by −4.57% when squeezed and by +4.08% when stretched, so d ln m/d ln V is 2.16."]}, "run_times": {"this_property": ["r²SCAN relaxation in a fixed cell, 6 runs (16 atoms, 560 k-points, spin-polarised): from 53 s (3 steps) to 3.0 min (4 steps) on 16 vCPUs (Intel Xeon), summing to 9.6 min."]}}